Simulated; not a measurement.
{"formula": "BaCdBe2Cl8", "space_group": "R-3", "property": "effective masses", "method": {"name": "r²SCAN without spin–orbit coupling or phonons, as the bare bands' conductivity masses, averaged over each edge's carriers at 300 K", "program": "The DFT code and BoltzTraP2 26.3.1", "known_error": "We have no test on bands as narrow as its holes', whose masses depend strongly on the functional, and whose real carriers often hop as small polarons, while in our tests the electrons' masses of 12 semiconductors were 8% off HSE06's."}, "notes": ["A carrier's mass is the harmonic mean over directions.", "The distance to the next band is the least at one k-point, among the states within 0.1 eV of the edge.", "Coordinates of k are in the reciprocal axes of the conventional cell.", "The remaining notes are on the crystal's structure and ground state.", "The gap of a halide in r²SCAN is typically 25 to 35% too narrow, by our tests."], "structure": {"cell": {"a": 6.044, "c": 26.05}, "sites": [["Ba", "3a", 0, 0, 0], ["Cd", "3b", 0, 0, 0.5], ["Be", "6c", 0, 0, 0.2499], ["Cl", "6c", 0, 0, 0.3272], ["Cl", "18f", 0.0056, 0.3548, 0.4397]], "relaxed_in": "r²SCAN", "starting_structure": "a calculated one from the Alexandria database"}, "values": {"electron_mass_mₑ": 1.5, "electron_masses_by_direction_mₑ": {"in the ab plane": 1.8, "along c": 1.1}, "electron_density_of_states_mass_mₑ": 3.5, "effective_density_of_conduction_states_at_300_K_per_cm3": 1.6e+20, "conduction_bottom_at": "zone-boundary point k = (0, 0.5, 1)", "distance_to_the_next_conduction_band_eV": 1.45, "hole_mass_mₑ": 6.8, "hole_masses_by_direction_mₑ": {"in the ab plane": 7.3, "along c": 5.8}, "hole_density_of_states_mass_mₑ": 14, "effective_density_of_valence_states_at_300_K_per_cm3": 1.3e+21, "valence_top_at": "near k = (0.18, 0.38, 1.08)", "distance_to_the_next_valence_band_eV": 0.0}, "ground_state": {"method": "r²SCAN", "program": "dft", "energy_above_hull_meV_per_atom": 22, "magnetic_order": "none"}, "notes_on_the_results": {"notes": ["The valence band comes within 0.02 eV of its top at the zone-boundary point k = (0, 0.5, 1) too."]}, "run_times": {"this_property": ["r²SCAN single point with band energies, 3 runs (12 atoms, 32 k-points): from 7 s (bands at 1 k-point) to 15 s (bands at 35 k-points) on 4 vCPUs (Intel Xeon), summing to 34 s.", "r²SCAN single point with band energies, 4 runs (12 atoms, 32 k-points): from 11 s (bands at 263 k-points) to 24 s (bands at 320 k-points) on 16 vCPUs (Intel Xeon), summing to 66 s.", "BoltzTraP2, band interpolation and Boltzmann transport (12 atoms, 8 bands, 545 irreducible k-points): 16 s on 4 vCPUs (Intel Xeon).", "Together these used 21 vCPU-minutes."]}}